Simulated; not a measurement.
{"film": "amorphous Ga–Zn oxide (Ga:Zn = 2:1)", "defect": "an oxygen vacancy", "method": "Plane-wave PAW DFT in VASP 6.6.1, with the potentials In_d, Ga_d_GW, Zn, O and H, at 450 eV, in a periodic amorphous cell of about 72 metal atoms, made self-consistent at the one k-point (¼, ¼, ¼). Each run begins with a rough one in PBEsol, which in a charged cell gives a BRMIX warning, as it starts from neutral atoms. Every run is a single point at a structure that r²SCAN relaxed in our DFT code, in a cell that a learned potential had quenched. A defect's structure is a minimum from a search about one site. It needn't be the lowest there, nor its charge the stable one. The cell has one defect for about 100 O, and a uniform background cancels any charge. Its O are matched to the perfect film's by the least movement, which also names any vacant site, and a distance from the defect is from the nearest of that site and its H. r²SCAN and LAK are meta-GGAs, and HSE06 is a screened hybrid. A shift is a core electron's binding energy, as XPS sees it, less its element's mean in the perfect cell. An initial-state shift has no hole, and is that of the depth of r²SCAN's 1s level, for the metals too. A shift with the hole comes from the cost in total energy of taking an electron from one atom's O 1s, In 3d, Ga 2p or Zn 2p shell and out of the cell, while the valence electrons relax, without spin, and the atoms and the other core electrons are held. That cost less the 1s level's depth is set against its mean over eight O, or two atoms of that metal, drawn at random from the perfect cell, and the difference is added to the initial-state shift. A defect's cell is aligned with the perfect one on the levels of the half of the atoms that lie furthest from the defect. The atoms described are any hydroxyl's O, the nearest metal to any H on metal and, where electrons are trapped, the nearby metal or pair of metals whose spheres gain most s electrons in r²SCAN. Beside an H, those must also match the metals that hold the electrons in our DFT code. If that leaves no O or no metal, the most changed one is added, which is that within 4 Å whose 1s level the defect moves most, up or down. In, Ga and Zn count as bonded to O within 2.65, 2.35 and 2.5 Å, and to H within 2.45, 2.2 and 2.25, and H to O within 1.3.", "film's_making": "The film is modelled by 8 cubic, periodic and stoichiometric cells of 168 atoms, with no surface and no hydrogen of their own. A learned potential cooled each from a melt, at 10 K/ps from 1,900 to 700 K, at no pressure. r²SCAN relaxed the cells to zero pressure, though a cube keeps a shear stress of about 1 GPa, and aged them: it put a vacancy (neutral, and +2) or a proton at each O, or a hydride beside each metal atom, relaxed, undid that and relaxed again, and kept any form that was over 0.04 eV lower with no O–O or metal–metal bond. A wider search can still find lower ones. A sputtered or ALD film isn't made so, and its structure may differ.", "known_errors": "An initial-state shift can have the wrong sign beside a defect: in our first 450 or so defects, r²SCAN's hole added 0.4 to 1.0 eV at a hydroxyl, and took 0.3 to 1.0 eV from a metal with trapped electrons, 0.2 ± 0.1 from a hydride's metal and 0.1 ± 0.2 from an O beside a vacancy. Beside a charged defect that was alone, with no free carriers, the shifts would be roughly 0.2 eV higher for each positive charge and lower for each negative one, which can be 100% of them, and that isn't added. The few drawn atoms leave the zero of the shifts with a hole unsure by about 0.04 eV, or 8% of a shift of 0.5 eV. In five defects' cells, a cutoff of 600 eV or four k-points moved r²SCAN's shifts by at most 0.01 eV, or 2% of their mean size. Between gases, such shifts were within about 5% of those of PySCF with all electrons, though each metal had only two or three gases. No larger cell was tried, and no second code has repeated a film.", "lab_check": "Against hydroxyls' measured O 1s shifts in eight crystalline hydroxides and oxyhydroxides, r²SCAN's were 14% (0.16 eV) off on average, mostly too small, which passes our bar of 25%. LAK's and HSE06's were 12% off. In amorphous InGaZnO₄, ZnGa₂O₄ and ZnAl₂O₄, seven separations of O 1s from a metal's line, less the same in that metal's own oxide, were 92% (0.23 eV) off in r²SCAN, which misses that bar, though the sources themselves scatter by 0.1 to 0.3 eV. The shifts of metal–metal bonds in GaSe and InSe had the right sign and were 33% too small, but are too few for a test. No shift at a vacancy or a hydride was checked.", "series": "XPS shifts: oxygen vacancies in amorphous Ga–Zn oxide (Ga:Zn = 2:1)", "cell": {"name": "cell 3, site 103", "atoms_with_no_defect": "Ga48 Zn24 O96", "side_Å": 12.69, "film's_density_g/cm³": 5.08}, "charge": "+2", "metals_about_the_vacant_site_in_the_perfect_film": "Ga2Zn", "atoms_within_4_Å_of_the_defect_or_described_below,_by_their_numbers_in_this_cell,_xyz_in_Å": "the vacant site: 0.00 0.00 0.00; Zn 57: 2.27 0.85 -0.21; Ga 30: -0.10 2.30 1.04; O 138: -1.00 -1.80 -1.65; O 160: 0.85 2.49 -0.72; Ga 42: -1.91 -0.28 -2.05; O 163: 1.74 1.60 1.54; O 144: 2.69 -1.00 -0.12; O 85: -2.84 0.13 -0.52; Ga 6: -0.62 -2.86 -0.23; O 112: 0.99 -1.28 2.46; O 77: -0.70 1.41 2.53; O 162: -1.04 1.26 -2.65; O 111: 1.90 0.61 -2.56; Zn 49: 0.99 0.53 3.07; Ga 41: 2.17 -2.09 1.28; Ga 25: 0.63 1.98 -2.54; O 88: -1.71 2.88 0.22; O 158: 1.06 -3.26 0.32; O 102: -1.78 -3.02 1.25; Ga 11: -3.23 1.92 -0.08", "atoms": [{"line": "O 1s of atom 160", "is": "the most changed O within 4 Å", "neighbours_(and_how_many_O_each_metal_has)": "Ga at 1.90 Å (4 O), Ga at 1.90 Å (4 O), Ga at 2.01 Å (5 O), Zn at 2.22 Å (5 O)", "from_the_defect_Å": 2.72, "in_the_perfect_film": "Ga at 1.84 Å (4 O), Ga at 1.87 Å (4 O), Ga at 2.05 Å (5 O), Zn at 2.37 Å (6 O)", "moved_from_there_Å": 0.16, "initial-state_shift_in_r²SCAN_eV": 0.66, "of_which_the_change_from_the_perfect_film_eV": 0.42, "shift_with_the_hole_eV": {"r²SCAN": 0.59, "LAK": 0.59, "HSE06": 0.61}}, {"line": "Ga 2p of atom 6", "is": "the most changed metal within 4 Å", "neighbours": "O at 1.81, 1.82, 1.89 and 2.05 Å; nearest metal Zn at 2.81 Å", "from_the_defect_Å": 2.94, "in_the_perfect_film": "O at 1.83, 1.85, 1.86 and 1.91 Å; nearest metal Zn at 2.78 Å", "moved_from_there_Å": 1.17, "initial-state_shift_in_r²SCAN_eV": 0.55, "of_which_the_change_from_the_perfect_film_eV": 0.62, "shift_with_the_hole_eV": {"r²SCAN": 0.5, "LAK": 0.51, "HSE06": 0.54}}], "other_atoms_within_4_Å": {"columns": "the atom (and its neighbours), its distance from the defect in Å, its initial-state shift in r²SCAN, and the change in that from the perfect film, in eV", "rows": ["Zn 57 (5 O, was 6 O) 2.43 -0.09 0.26", "Ga 30 (5 O) 2.52 0.38 0.34", "O 138 (Ga2Zn) 2.64 0.33 0.40", "Ga 42 (4 O) 2.81 0.07 0.03", "O 163 (Ga2Zn2) 2.82 0.31 0.36", "O 144 (Ga2Zn) 2.87 -0.23 -0.27", "O 85 (Ga3) 2.89 0.56 0.02", "O 112 (GaZn2, was GaZn3) 2.95 -0.50 -0.33", "O 77 (Ga2Zn) 2.98 0.02 0.21", "O 162 (Ga3) 3.11 0.07 -0.04", "O 111 (Ga3Zn) 3.24 0.24 -0.28", "Zn 49 (4 O) 3.27 -0.36 -0.09", "Ga 41 (4 O) 3.27 -0.55 -0.37", "Ga 25 (4 O) 3.28 0.03 -0.12", "O 88 (Ga3) 3.35 0.05 0.10", "O 158 (Ga2Zn) 3.44 -0.39 -0.06", "O 102 (Ga2Zn, was Ga2Zn2) 3.72 0.67 0.39", "Ga 11 (4 O) 3.75 -0.11 0.05"]}, "initial-state_shifts_in_r²SCAN_of_the_cell's_95_O": {"mean_change_from_the_perfect_film_of_the_12_within_4_Å_eV": 0.08, "greatest_eV": {"here": 1.05, "at_the_same_sites_in_the_perfect_film": 1.07}, "number_over_+0.8_eV": {"here": 4, "at_the_same_sites_in_the_perfect_film": 4}}, "rough_addition_to_the_shifts_beside_the_defect_if_it_were_alone,_with_no_background_or_free_carriers,_as_a_point_charge_in_the_film's_calculated_static_permittivity_eV": 0.51, "mean_seconds_for_one_hole_on_16_vCPUs,_with_the_last_two_starting_from_r²SCAN's_orbitals": {"the start in PBEsol": 284, "r²SCAN": 292, "LAK": 282, "HSE06": 2482}, "run_times": ["r²SCAN ground state, with core levels and field gradients, in VASP, 2 runs (167 to 168 atoms): 544 to 660 s each on 16 vCPUs (AMD EPYC, Intel Xeon).", "single points with a core hole in r²SCAN, then LAK, then HSE06, in VASP, 2 runs (167 atoms): 2,716 to 3,968 s each on 16 vCPUs (Intel Xeon).", "LAK ground state, with core levels and field gradients, in VASP (167 atoms): 540 s on 16 vCPUs (Intel Xeon).", "HSE06 ground state, with core levels and field gradients, in VASP (167 atoms): 4,631 s on 16 vCPUs (AMD EPYC)."]}